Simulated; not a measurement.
{"formula": "Gd3BiO3", "space_group": "C2/m", "property": "Raman spectrum", "method": {"name": "harmonic modes at Γ, from force constants by displacements in r²SCAN", "program": "The DFT code, with our own scripts for the modes and their symmetries", "known_error": "In our tests on 11 magnets with a gap, ten of them with a U, half of 62 measured Raman lines were met within 1.2%, and nine in ten within 3.8%."}, "notes": ["Only a few kinds of bond are examined in naming a mode's motion, so it may also stretch others.", "The magnetic order has less symmetry than the atoms, and the modes are averaged over its domains, so any splitting that it causes is left out.", "Scattering by magnons is left out.", "The vibrations are calculated without spin–orbit coupling, which can shift them with such heavy atoms.", "The remaining notes are on the crystal's structure and ground state.", "r²SCAN can choose the wrong magnetic order, or give one to a crystal that really has none."], "caution": "The crystal's structure or ground state is in some doubt; see the notes after the results.", "structure": {"cell": {"a": 13.318, "b": 3.954, "c": 11.894, "beta": 118.65}, "sites": [["Gd", "4i", 0.1212, 0, 0.4404], ["Gd", "4i", 0.1292, 0, 0.9024], ["Gd", "4i", 0.3472, 0, 0.7953], ["Bi", "4i", 0.3797, 0, 0.3194], ["O", "4i", 0.0625, 0, 0.1957], ["O", "4i", 0.3105, 0, 0.5912], ["O", "4i", 0.3391, 0, 0.9874]], "relaxed_in": "r²SCAN", "starting_structure": "a calculated one from the Materials Project"}, "values": {"lines_allowed_by_symmetry": 21, "strongest_line_cm-1": null, "strongest_line_percent_of_area": null, "strongest_line_efficiency_1e-9_per_cm_per_sr": null, "total_efficiency_1e-9_per_cm_per_sr": null, "lines": [{"frequency_cm-1": 48, "symmetry": "Ag", "kinetic_energy_and_motion": "Gd 64%, Bi 33%"}, {"frequency_cm-1": 59, "symmetry": "Bg", "kinetic_energy_and_motion": "Bi 81%, Gd 18%"}, {"frequency_cm-1": 73, "symmetry": "Ag", "kinetic_energy_and_motion": "Gd 52%, Bi 46%"}, {"frequency_cm-1": 82, "symmetry": "Bg", "kinetic_energy_and_motion": "Gd 80%, Bi 17%"}, {"frequency_cm-1": 88, "symmetry": "Ag", "kinetic_energy_and_motion": "Bi 50%, Gd 49%"}, {"frequency_cm-1": 99, "symmetry": "Ag", "kinetic_energy_and_motion": "Gd 58%, Bi 39%"}, {"frequency_cm-1": 107, "symmetry": "Bg", "kinetic_energy_and_motion": "Gd 96%"}, {"frequency_cm-1": 109, "symmetry": "Ag", "kinetic_energy_and_motion": "Gd 79%"}, {"frequency_cm-1": 114, "symmetry": "Bg", "kinetic_energy_and_motion": "Gd 99%"}, {"frequency_cm-1": 127, "symmetry": "Ag", "kinetic_energy_and_motion": "Gd 78%"}, {"frequency_cm-1": 152, "symmetry": "Ag", "kinetic_energy_and_motion": "Gd 77%, O 21%"}, {"frequency_cm-1": 168, "symmetry": "Ag", "kinetic_energy_and_motion": "Gd 95%"}, {"frequency_cm-1": 247, "symmetry": "Ag", "kinetic_energy_and_motion": "O 67%, Gd 32%"}, {"frequency_cm-1": 299, "symmetry": "Ag", "kinetic_energy_and_motion": "O 94%; stretches Gd–O"}, {"frequency_cm-1": 352, "symmetry": "Ag", "kinetic_energy_and_motion": "O 98%; stretches Gd–O"}, {"frequency_cm-1": 359, "symmetry": "Bg", "kinetic_energy_and_motion": "O 98%; stretches Gd–O"}, {"frequency_cm-1": 364, "symmetry": "Bg", "kinetic_energy_and_motion": "O 96%; stretches Gd–O"}, {"frequency_cm-1": 384, "symmetry": "Ag", "kinetic_energy_and_motion": "O 98%; stretches Gd–O"}, {"frequency_cm-1": 437, "symmetry": "Bg", "kinetic_energy_and_motion": "O 99%; stretches Gd–O"}, {"frequency_cm-1": 449, "symmetry": "Ag", "kinetic_energy_and_motion": "O 96%; stretches Gd–O"}, {"frequency_cm-1": 510, "symmetry": "Ag", "kinetic_energy_and_motion": "O 99%; stretches Gd–O"}], "optical_modes_by_where_symmetry_allows_them": {"Raman": "14Ag + 7Bg", "infrared": "6Au + 12Bu"}}, "ground_state": {"method": "r²SCAN", "program": "dft", "energy_above_hull_meV_per_atom": 8, "magnetic_order": "antiferromagnetic"}, "notes_on_the_results": {"notes": ["The lines' areas aren't calculated. The DFT code gives a magnet's only in a GGA, and in PBEsol without a U this one has no gap, or almost none.", "A separate calculation of its harmonic spectrum, by frozen waves, found no imaginary mode at its own wavevectors.", "The remaining notes are on the crystal's structure and ground state.", "The ground state's band edges weren't searched for again with spin–orbit coupling, so its gap with that may be too wide.", "At its size, the gap in r²SCAN is typically 20 to 40% too narrow, by our tests, and can be under half the real one."]}, "run_times": {"this_property": ["r²SCAN finite-difference Γ-point phonons with their ground state (28 atoms, 90 k-points, spin-polarised): 3.0 h on 16 vCPUs (AMD EPYC).", "PBEsol single point (28 atoms, 18 k-points, spin-polarised): 14 s on 16 vCPUs (AMD EPYC).", "Together these used 48 vCPU-hours."]}}